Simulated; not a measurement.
{"formula": "BaCaSn2", "space_group": "Cmcm", "property": "Bader charges", "method": {"name": "r²SCAN, with Bader's analysis of the density", "program": "our DFT code", "known_error": "In our tests on over 100 crystals, our DFT code's and VASP's mean charges of an element differed by 0.01 e in the median, and by about 0.3 e at most, in perchlorates, where our DFT code's match a calculation with all the electrons."}, "notes": ["A Bader charge is not an oxidation state: in a salt it's usually smaller, and in an alloy it also counts how the atoms share the space.", "Our own script averages the atoms' charges, and gives any maximum of the density on a bond between two like atoms of a non-metal or metalloid to those atoms.", "Electrons between the atoms, as in an electride, count as an atom's unless the density has a maximum there.", "The values leave out spin–orbit coupling."], "values": {"mean_charges_e": {"Ba": 1.15, "Ca": 1.35, "Sn": -1.25}, "mean_basin_volumes_Å3": {"Ba": 30.3, "Ca": 17.2, "Sn": 44.8}}, "structure": {"cell": {"a": 5.262, "b": 13.88, "c": 7.507}, "sites": [["Ba", "4c", 0, 0.0578, 0.25], ["Ca", "4c", 0, 0.7827, 0.25], ["Sn", "8f", 0, 0.3939, 0.0558]], "relaxed_in": "r²SCAN", "starting_structure": "a calculated one from the Alexandria database"}, "ground_state": {"method": "r²SCAN", "program": "our DFT code", "energy_above_hull_meV_per_atom": 35, "magnetic_order": "none"}, "run_times": {"this_property": ["Our DFT code, r²SCAN single point with Bader charges (8 atoms, 320 k-points): 31 s on 4 vCPUs (AMD EPYC)."]}}